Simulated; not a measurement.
{"formula": "Sr2Au2Bi", "space_group": "Cmmm", "property": "surface energy and work function", "of": {"face": "(1 1 0)", "termination": "Sr, with Au at 0.77 Å beneath it as cut"}, "method": {"name": "r²SCAN+rVV10 on a slab", "program": "dft", "known_error": "In our r²SCAN tests, work functions were 0.2 eV too low on average and up to 0.7 (37 faces of 16 crystals), and five elements' mean surface energies within 21% of measurement; compounds' are untested."}, "notes": ["The surface stress is rough: in our test on one face of a metal, it went from 0.8 to 1.9 N/m with the mesh and the thickness.", "The cut breaks 12.9 Sr–Au (3.25 Å), 12.9 Sr–Bi (3.61 Å), 3.2 Au–Au (2.78 Å) and 3.2 Sr–Sr (3.90 Å) bonds per nm², for the two new faces together.", "The slab is bare and stoichiometric. A learned potential (PET-OMat) chose its cut and starting positions, from which r²SCAN+rVV10 relaxed it. A reconstruction may have been missed, and no other thickness was tried.", "The values leave out spin–orbit coupling."], "structure": {"cell": {"a": 4.697, "b": 15.349, "c": 3.868}, "sites": [["Sr", "4i", 0, 0.127, 0], ["Au", "4j", 0, 0.2985, 0.5], ["Bi", "2c", 0.5, 0, 0.5]], "relaxed_in": "r²SCAN+rVV10", "starting_structure": "a calculated one from the Open Quantum Materials Database", "slab": {"atoms": 15, "thickness_A": 13.5, "surface_cell": {"a": 3.87, "b": 8.03, "gamma": 90.0}}}, "values": {"surface_energy_J_per_m2": 0.98, "work_function_eV": 2.57, "tensile_surface_stress_averaged_over_directions_N_per_m": 0.4, "outer_atoms_move_out_from_slab_middle_A": {"Sr": -0.32}}, "ground_state": {"method": "r²SCAN+rVV10", "program": "dft", "energy_above_hull_meV_per_atom": 11, "magnetic_order": "none"}, "run_times": {"this_property": ["The learned potential PET-OMat, first guess at the structure, which DFT may not use (5 atoms): 7 s on 4 vCPUs (AMD EPYC).", "The learned potential PET-OMat, screening and relaxations of candidate slabs, 3 runs (at most 112 atoms): from 23 s (1 face) to 1.9 min (12 faces) on 16 vCPUs, summing to 2.8 min.", "r²SCAN+rVV10 relaxation in a fixed cell, 4 runs (cell with vacuum): from 23 s (15 atoms, 50 k-points, 5 steps) to 82 s (30 atoms, 32 k-points, 6 steps) on 16 vCPUs (AMD EPYC), summing to 2.9 min.", "r²SCAN+rVV10 single point, 8 runs: from 7 s (5 atoms, 1,470 k-points) to 86 s (30 atoms, 60 k-points, cell with vacuum) on 16 vCPUs (AMD EPYC), summing to 3.9 min.", "Together these used 2.5 vCPU-hours.", "These runs were for 4 cuts of its faces together."]}}